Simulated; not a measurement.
{"formula": "LiUHfS4", "space_group": "Imma", "property": "magnetic ground state among collinear orders", "method": {"name": "r²SCAN", "program": "dft", "known_error": "On compounds of Ce, Yb and the actinides in our tests, it told rightly whether a magnet has a net moment or is an antiferromagnet in 29 of 41, and gave moments to 30 of 43 that have no magnetic order. Its competing phases and elements may have used any of our builds. Put on one zero, their energies agreed within 0.13 meV per atom in nine of ten, but about one magnetic run in fifty ended in another state."}, "notes": ["The moments are spins alone, and a site's is that within a sphere whose radius is about 0.4 of its atom's shortest bond.", "A label such as S2 counts that element's sites, in the structure's order.", "The values with spin–orbit coupling rest on a further run, with no atom moved and the spins started along c. All the others leave it out. A small change in an actinide's spin doesn't show that the coupling matters little.", "A partly filled 5f shell has several states in r²SCAN, and a calculation can end in one that is up to 0.1 eV per atom above the lowest, with another gap and another ranking of the magnetic orders.", "The moments on uranium are the spins alone, without the orbital moment, which opposes the spin and is usually as large or larger. The real moments on uranium, and their order, may be quite different, or they may vanish.", "r²SCAN puts the filled 5f levels of uranium too high and the empty ones too low, which can close a gap.", "r²SCAN can give a metal moments that are too large, or that the real one lacks, and can choose the wrong order."], "caution": "Some of these results are doubtful; see the notes after them.", "values": {"magnetic_order": "antiferromagnetic", "kind_of_order_is_decided_in_this_method": false, "net_moment_μB_per_formula_unit": 0.0, "site_moments_μB": {"U": [2.34, -2.34], "Hf": [0.1, -0.1, 0.0], "S2": [0.03, -0.03]}, "with_spin_orbit": {"sizes_of_spin_moments_μB": {"U": 2.19}}, "without_it_on_the_same_k_points": {"sizes_of_spin_moments_μB": {"U": 2.34}}, "list_of_orders": [{"order": "the ground state's order (spins opposed in none of the U–U pairs at 4.01 Å, half at 6.65 Å and all at 7.45 Å)", "energy_meV_per_magnetic_atom": -18.3}, {"order": "spins opposed in none of the U–U pairs at 4.01 Å, all at 6.65 Å and none at 7.45 Å", "energy_meV_per_magnetic_atom": -3.5}, {"order": "parallel spins", "energy_meV_per_magnetic_atom": 0}, {"order": "spins opposed in half of the U–U pairs at 4.01 Å, half at 6.65 Å and none at 7.45 Å", "energy_meV_per_magnetic_atom": 8.5}, {"order": "spins opposed in all of the U–U pairs at 4.01 Å, all at 6.65 Å and none at 7.45 Å", "energy_meV_per_magnetic_atom": 21}]}, "structure": {"cell": {"a": 7.453, "b": 8.004, "c": 11.057}, "sites": [["Li", "4e", 0, 0.25, 0.6268], ["U", "4a", 0, 0, 0], ["Hf", "4c", 0.25, 0.25, 0.25], ["S", "8h", 0, 0.0269, 0.2506], ["S", "8i", 0.2521, 0.25, 0.0193]], "relaxed_in": "r²SCAN", "starting_structure": "a calculated one from the Alexandria database"}, "ground_state": {"method": "r²SCAN", "program": "dft", "energy_above_hull_meV_per_atom": 43}, "notes_on_the_results": {"notes": ["By their coarse meshes of k-points, the list's energies can be several meV off.", "The magnetic order is undecided, since the lowest states are too close to rank with confidence. One of them has a net moment of 3.0 μB per formula unit, and the values are for another. Spins are parallel out to 4.00 Å, and opposed in half of the U–U pairs at 6.67 Å and in all at 7.45 Å. The spins form alternating (101) layers, 6.2 Å apart.", "This is the lowest state found from nine collinear starts. The list's distances and energies, per U, are from rougher runs with fewer k-points, on the structure to which parallel spins first relaxed. With the two compared states relaxed and with the full k-points, this state lies 2.1 meV per U below parallel spins. The list leaves out further states, from +18.4 up.", "Parallel spins gain 17.0 meV per U by a distortion that changes the crystal's symmetry, to which an opposed order led, and the comparison allows for that. Much of that gain may come from another filling of the f orbitals, and not from the atoms' moves."]}}